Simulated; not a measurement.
{"formula": "BaSr3Zr4Se12", "space_group": "Pm", "property": "refractive index and optical absorption", "method": {"name": "r²SCAN+rVV10 by independent particles, moved to HSE06's gap, without excitons, local fields, phonons or spin–orbit coupling", "program": "dft", "known_error": "In our tests on 54 crystals with direct gaps over 1.2 eV, it missed the refractive index measured below the gap by 3% on average, while Abbe numbers were about a quarter too high, and absorption near the edge was often only half the measured."}, "caution": "Some of these results are doubtful; see the notes after them.", "values": {"refractive_index_at_long_wavelengths": 2.9, "electronic_permittivity": 8.38, "refractive_index_at_589_nm": 3.45, "refractive_index_at_589_nm_by_polarisation": {"along a": 3.21, "along c": 3.28, "along b": 3.83}, "birefringence_at_long_wavelengths": 0.223, "birefringence_at_589_nm": 0.623, "abbe_number": null, "onset_of_direct_absorption_at_1_per_μm_eV": 1.51, "onset_above_band_gap_eV": 0.7, "onset_of_direct_absorption_at_10_per_μm_eV": 2.34, "direct_absorption_at_589_nm_per_μm": 6.2, "efficiency_of_an_ideal_solar_cell_0.5_μm_thick_by_direct_absorption_percent": 16.5}, "structure": {"cell": {"a": 8.974, "b": 3.983, "c": 14.623, "beta": 90.08}, "sites": [["Ba", "1a", 0.0009, 0, 0.0008], ["Sr", "1a", 0.4959, 0, 0.8529], ["Sr", "1b", 0.3735, 0.5, 0.4988], ["Sr", "1b", 0.8696, 0.5, 0.3549], ["Zr", "1a", 0.2635, 0, 0.2401], ["Zr", "1a", 0.7625, 0, 0.6191], ["Zr", "1b", 0.105, 0.5, 0.7302], ["Zr", "1b", 0.5957, 0.5, 0.1191], ["Se", "1a", 0.1415, 0, 0.3991], ["Se", "1a", 0.2729, 0, 0.6601], ["Se", "1a", 0.4037, 0, 0.0711], ["Se", "1a", 0.6427, 0, 0.4583], ["Se", "1a", 0.7653, 0, 0.1889], ["Se", "1a", 0.9164, 0, 0.7822], ["Se", "1b", 0.0911, 0.5, 0.174], ["Se", "1b", 0.2327, 0.5, 0.8886], ["Se", "1b", 0.4542, 0.5, 0.2868], ["Se", "1b", 0.5945, 0.5, 0.6892], ["Se", "1b", 0.713, 0.5, 0.9582], ["Se", "1b", 0.9505, 0.5, 0.568]], "relaxed_in": "r²SCAN+rVV10", "starting_structure": "a calculated one from the Materials Project"}, "ground_state": {"method": "r²SCAN+rVV10", "program": "dft", "energy_above_hull_meV_per_atom": 0, "magnetic_order": "none"}, "notes_on_the_results": {"notes": ["Every transition is moved up by 0.35 eV, which makes the least direct gap 0.81 eV, as in HSE06. That is also its band gap.", "The transition across r²SCAN+rVV10's least direct gap, at Γ, is forbidden or nearly so: its Kane energy 2|p|²/m is under 0.01 eV. The first transition at that point whose mean Kane energy is 1 eV or more lies 1.54 eV higher.", "Direct absorption that is under 1 per μm, but can still matter in a thick piece, begins at the least direct gap of 0.81 eV.", "Some polarisation reaches 1 per μm at 1.26 eV, and at 1.79 eV all of them do, a spread of 0.53 eV. The first polarisation lies along b and the last along c, 90° apart.", "Up to 8 eV, the mean ε₂, smoothed by 0.1 eV, has peaks of 12 at 3.1 eV and 8.8 at 5.6 eV.", "Light of 589 nm lies above the direct gap, so the index there is the real part of a complex one, which we haven't tested and which can change fast with the wavelength. The mean index rises by 0.3040 from 656 to 486 nm, for an Abbe number of 8.1, which doesn't count, since the crystal absorbs at or near those wavelengths.", "Sunlight (AM1.5G) offers 54.1 mA/cm² above the band gap of 0.81 eV, of which a film 500 nm thick on a mirror, with no reflection at its front, absorbs 35.1. With only the radiative loss of a perfect absorber with that gap, a film's efficiency would be 16.5%.", "The onsets share the error of HSE06's gap. In our tests on 27 semiconductors to which it gave under 1 eV, HSE06 missed the measured gap by 0.2 eV on average.", "The remaining notes are on the crystal's structure and ground state.", "In r²SCAN+rVV10, a gap as narrow as this crystal's is often half the real one, or less."]}, "run_times": {"this_property": ["HSE06 single point with band energies (20 atoms, 30 k-points, bands at 3 k-points): 54 s on 32 vCPUs (AMD EPYC).", "r²SCAN+rVV10 single point with independent-particle optics (20 atoms, 72 k-points, 274 bands, k·p interpolation between the k-points): 85 s on 16 vCPUs (AMD EPYC).", "r²SCAN+rVV10 single point with independent-particle optics (20 atoms, 72 k-points, 1 k-point for the optics, 66 empty bands): 61 s on 16 vCPUs (AMD EPYC).", "Together these used 68 vCPU-minutes."]}}